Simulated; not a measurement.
{"formula": "CaSe", "space_group": "Fm-3m", "property": "the elastic constants, and the bulk, shear and Young's moduli", "method": {"name": "small strains, starting from the crystal as relaxed in AM05", "program": "VASP 6.6.1", "run_in": "AM05", "as_run": ["VASP strained the relaxed crystal, in AM05."], "in_general": "The cell is strained slightly along each independent direction, its atoms are relaxed, and the elastic constants are read from the stresses, in the ground state's own method and magnetic order. The moduli are Hill's means for a dense polycrystal at 0 K. They say how a perfect crystal gives at first, and nothing of when it yields or breaks. Our DFT code, VASP or ABINIT gives the forces and stresses, and our own scripts fit the constants to them. Outside our DFT code they also relax the atoms, and they correct VASP's stress for its cutoff."}, "notes": ["VASP strained the relaxed crystal, in AM05."], "structure": {"cell": {"a": 5.889}, "sites": [["Ca", "4a", 0, 0, 0], ["Se", "4b", 0.5, 0.5, 0.5]], "relaxed_in": "AM05", "starting_structure": "a measured one from the Crystallography Open Database"}, "values": {"bulk_modulus_in_GPa": 50, "shear_modulus_in_GPa": 34, "Young's_modulus_in_GPa": 83}, "notes_on_the_results": {"notes": ["Elastic constants in GPa (atoms relaxed under strains of about 1%): C₁₁ = 111, C₁₂ = 18.8, C₄₄ = 27.4.", "A polycrystal, by Hill's mean: bulk modulus 49.7 GPa, shear modulus 33.8 GPa, Young's modulus 82.8 GPa, Poisson's ratio 0.22."]}, "run_times": {"this_calculation": ["The learned potential PET-OMat, finite-difference Hessian to precondition DFT's relaxation, 2 runs (2 atoms): 1 s each on 4 vCPUs (AMD EPYC).", "VASP, AM05 relaxation in a fixed cell for the elastic constants, 2 runs (2 atoms, 7×7×7 k-mesh, 1 step): 13 to 14 s each on 16 vCPUs (AMD EPYC).", "Together these used 7.3 vCPU-minutes."]}}